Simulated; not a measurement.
{"formula": "C8HCsN4O2", "space_group": "P-1", "property": "Seebeck coefficient against doping and temperature", "of": {"carriers": "holes"}, "method": {"name": "Boltzmann equation at a constant relaxation time, on HSE06's bands with spin–orbit coupling, as our own script fitted them to its levels and r²SCAN's", "program": "The DFT code and BoltzTraP2 26.3.1", "known_error": "In our only tests with gaps over 1 eV in r²SCAN, on three oxides and TiCoSb, whose gaps reach 2.2 eV, it fell short of all 14 measured coefficients, typically by a third. Our checks add no k-points between the lines that a note describes, so a value can occasionally be off by several times what they show, above all where many bands cross near an edge, as in a supercell."}, "notes": ["Each mass is that of one parabolic band with as many holes and the same conductivity or Seebeck coefficient.", "While one sign of carrier conducts, the coefficient depends on how the relaxation time changes with energy, and not on its length. The second set of values has scattering in proportion to the density of states, which in doped crystals missed measurements by more, nearly always falling short, and sometimes had the wrong sign.", "The highest power factor is sought among the dopings of 10¹⁷ to 10²¹ per cm³ that give the coefficient the carriers' own sign, and leave the Fermi level within 0.5 eV of the gap.", "Doping only moves the Fermi level in the static crystal's bands, which is crude at 10²¹ per cm³. Phonon drag and polarons are left out, and whether the crystal can be so doped or so heated isn't calculated.", "The remaining notes are on the crystal's structure and ground state.", "The gap in r²SCAN+rVV10 is typically 20 to 30% too narrow, by our tests."], "caution": "Some of these results are doubtful; see the notes after them.", "structure": {"cell": {"a": 5.764, "b": 9.14, "c": 9.447, "alpha": 111.22, "beta": 89.5, "gamma": 101.67}, "sites": [["Cs", "2i", 0.1181, 0.2827, 0.0066], ["C", "2i", 0.2065, 0.3638, 0.456], ["C", "2i", 0.2571, 0.9293, 0.5864], ["C", "2i", 0.2931, 0.7377, 0.3568], ["C", "2i", 0.3514, 0.4683, 0.719], ["C", "2i", 0.3652, 0.3637, 0.5685], ["C", "2i", 0.4191, 0.0887, 0.2519], ["C", "2i", 0.446, 0.8552, 0.6095], ["C", "2i", 0.4753, 0.7378, 0.4712], ["O", "2i", 0.1843, 0.0422, 0.678], ["O", "2i", 0.2601, 0.6543, 0.2225], ["N", "2i", 0.0792, 0.3617, 0.3605], ["N", "2i", 0.171, 0.8529, 0.435], ["N", "2i", 0.3044, 0.0368, 0.1374], ["N", "2i", 0.3302, 0.5544, 0.8413], ["H", "2i", 0.0409, 0.8867, 0.3871]], "relaxed_in": "r²SCAN+rVV10", "starting_structure": "a measured one from the Crystallography Open Database"}, "values": {"net_doping_per_cm3": [1e+18, 1e+19, 1e+20, 1e+21], "seebeck_coefficient_microvolt_per_K": {"300 K": [683, 484, 287, 102], "600 K": [741, 542, 344, 145], "900 K": [764, 565, 366, 164]}, "seebeck_coefficient_with_scattering_by_density_of_states_microvolt_per_K": {"300 K": [667, 469, 272, 94], "600 K": [739, 540, 343, 151], "900 K": [768, 570, 372, 172]}, "seebeck_coefficient_by_axis_microvolt_per_K": {"best conducting": {"300 K": [687, 489, 291, 105], "600 K": [744, 546, 348, 148], "900 K": [766, 567, 368, 165]}, "second": {"300 K": [644, 446, 247, 58], "600 K": [699, 501, 302, 106], "900 K": [742, 543, 345, 155]}, "third": {"300 K": [655, 457, 259, 49], "600 K": [696, 497, 298, null], "900 K": [null, null, null, null]}}, "conductivity_over_relaxation_time_1e18_per_ohm_m_s": {"300 K": [0.0091, 0.09, 0.9, 8.2], "600 K": [0.008, 0.08, 0.8, 7.5], "900 K": [0.0072, 0.072, 0.72, 6.7]}, "conductivity_over_relaxation_time_by_axis_1e18_per_ohm_m_s": {"best conducting": {"300 K": [0.024, 0.24, 2.4, 23], "600 K": [0.022, 0.22, 2.2, 21], "900 K": [0.02, 0.2, 2.0, 19]}, "second": {"300 K": [0.0022, 0.022, 0.21, 1.4], "600 K": [0.0014, 0.014, 0.13, 0.99], "900 K": [0.001, 0.01, 0.1, 0.85]}, "third": {"300 K": [0.00075, 0.0075, 0.072, 0.47], "600 K": [0.0005, 0.005, 0.048, null], "900 K": [null, null, null, null]}}, "fermi_level_below_the_valence_band_top_eV": {"300 K": [-0.15, -0.09, -0.03, 0.06], "600 K": [-0.34, -0.22, -0.1, 0.04], "900 K": [-0.55, -0.37, -0.19, 0.02]}, "conductivity_mass_in_electron_masses": {"300 K": [3.1, 3.1, 3.1, 3.4], "600 K": [3.5, 3.5, 3.5, 3.8], "900 K": [3.9, 3.9, 3.9, 4.2]}, "seebeck_mass_in_electron_masses": {"300 K": [4.3, 4.3, 4.3, 3.7], "600 K": [3.4, 3.4, 3.4, 2.9], "900 K": [2.7, 2.7, 2.7, 2.3]}, "highest_power_factor_over_relaxation_time_1e10_W_per_m_K2_s": {"300 K": 10, "600 K": 17, "900 K": 19}, "doping_at_that_power_factor_per_cm3": {"300 K": 4e+20, "600 K": 7e+20, "900 K": 7e+20}, "seebeck_coefficient_at_that_power_factor_microvolt_per_K": {"300 K": 166, "600 K": 182, "900 K": 192}, "gap_of_these_bands_eV": 2.43}, "ground_state": {"method": "r²SCAN+rVV10", "program": "dft", "energy_above_hull_meV_per_atom": 283, "magnetic_order": "none"}, "notes_on_the_results": {"notes": ["The bands are r²SCAN's, corrected by a fit to HSE06's own levels at 37 k-points. Near the edges the fit misses a point that is left out of it by about 3 meV, on average.", "The bands have a gap of 2.43 eV, against a gap of 1.77 eV in r²SCAN with spin–orbit coupling.", "Within 0.3 eV of their top, the valence bands have maxima at the zone-boundary point k = (0, 0.5, −0.5) (one valley) and at the zone-boundary point k = (0, 0, 0.5) (one valley, 0.05 eV lower). Here k is in the reciprocal axes of the conventional cell. Valleys with a barrier of under 15 meV between them count as one. Where two bands cross, the interpolation can make the crossing look like a valley.", "The sums count the calculated bands' states within 1.2 eV of the band edges, with BoltzTraP2's limit on the Fermi function's argument (fd._FD_XMAX) set to 60. For the second set, our script finds the mean squared velocity at each energy in bins of 0.005 meV, on up to eight randomly shifted k-meshes.", "BoltzTraP2 interpolated the bands from 376 k-points that symmetry leaves distinct, and misses further points near the edges by about 1 meV. The crystal's lattice planes lie up to 8.8 Å apart, so each k-point near a band edge was put on a line of 12 across the zone, at right angles to those planes. As a check, the sums were repeated with lines of half as many, and with a Fourier series that is smoother from one line to the next, each time with other random shifts. That changes the given tables of Seebeck coefficients and conductivities by 2% or less, with a coefficient's size taken as at least 86 μV/K and at most 500. The values along an axis are null wherever it conducts under 2% as well as the best, since the fit's errors of a few meV can exceed the bands' own dispersion along it.", "The values without an axis are for grains of all orientations side by side. In so low a symmetry the axes are the conductivity's principal ones, which are found anew at each doping and temperature. It can conduct under 5% as well along the second and along the third as it does at best, so the coefficient there is of little use."]}, "run_times": {"this_property": ["r²SCAN single point, 2 runs (32 atoms): 8 s (24 k-points) and 13 s (96 k-points) on 16 vCPUs (AMD EPYC).", "r²SCAN single point with band energies, 2 runs (32 atoms, 24 k-points): 17 s (bands at 44 k-points) and 20 s (bands at 117 k-points) on 16 vCPUs (AMD EPYC).", "r²SCAN+SOC single point with band energies, 4 runs (32 atoms, 24 k-points): from 14 s (bands at 7 k-points) to 61 s (bands at 91 k-points) on 16 vCPUs, summing to 2.2 min.", "Gaussian-process model of a hybrid's correction to the bands, 3 runs: 1 s each on 4 vCPUs (Intel Xeon), summing to 3 s.", "HSE06+SOC single point with band energies, 3 runs (32 atoms, 12 k-points, light settings): from 60 s (bands at 9 k-points) to 80 s (bands at 12 k-points) on 32 vCPUs (AMD EPYC), summing to 3.4 min.", "r²SCAN+SOC single point with band energies, 3 runs (32 atoms, 24 k-points, bands at 85 k-points): 3.5 to 3.6 min each on 16 vCPUs (Intel Xeon), summing to 11 min.", "BoltzTraP2, band interpolation and Boltzmann transport, 3 runs (32 atoms, 4 bands): from 6 s (376 irreducible k-points) to 8 s (190 irreducible k-points) on 4 vCPUs (AMD EPYC), summing to 21 s.", "BoltzTraP2, band interpolation and search for valleys (32 atoms, 4 bands, 127 irreducible k-points): 3 s on 4 vCPUs (AMD EPYC).", "Together these used 5.5 vCPU-hours."]}}